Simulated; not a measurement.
{"formula": "Sc12NiIn3", "space_group": "P4/mmm", "property": "relaxed structure and formation energy", "method": {"name": "r²SCAN", "program": "dft", "known_error": "On alloys and other crystals with few anions or none in our tests, it missed measured formation enthalpies by 0.05 eV per atom and volumes by 1.5% on average. Its competing phases and elements may have used any of our builds. Put on one zero, their energies agreed within 0.13 meV per atom in nine of ten, but about one magnetic run in fifty ended in another state."}, "notes": ["A learned potential took the relaxation's first steps, and DFT finished it. No distortion of lower symmetry was looked for, except any that an order of spins or orbitals brings, so the crystal may be unstable against one.", "The hull is built from a list of measured and predicted phases of these elements, in the same method. Most of those were relaxed by a learned potential and then loosely by DFT, which in a few left the potential's cell as it was.", "In our tests the cohesive energies of 22 transition metals missed by 0.4 eV per atom on average, and a compound carries its elements' errors in proportion.", "The states at the Fermi level are averaged over about 0.1 eV.", "A label such as Sc1 counts that element's sites, in the structure's order.", "The formation energy is relative to hcp Sc (ferromagnetic in r²SCAN, unlike the real metal; the moments lower that metal by about 40 meV per Sc atom), ferromagnetic fcc Ni and tetragonal In.", "Our list of phases has no other structure of this formula, so none was compared.", "r²SCAN can give a metal moments that are too large, or that the real one lacks, and can choose the wrong order."], "caution": "Some of these results are doubtful; see the notes after them.", "values": {"formation_energy_eV_per_atom": -0.265, "energy_above_hull_meV_per_atom": 85, "cohesive_energy_eV_per_atom": 4.03, "band_gap_eV": 0.0, "states_at_fermi_level_per_eV_per_atom": 0.82, "unenhanced_sommerfeld_coefficient_mJ_per_K2_per_mol_of_atoms": 1.94, "density_g_per_cm3": 4.4, "volume_Å3_per_atom": 22.24, "magnetic_order": "ferromagnetic", "kind_of_order_is_decided_in_this_method": false, "net_moment_μB_per_formula_unit": 5.16, "dimensions_of_bonding": 3, "is_polar": false, "nearest_neighbours_Å": {"Sc–Ni": 2.95, "Sc–Sc": 2.95, "Sc–In": 3.19}, "neighbours": {"Sc1": "8 Sc at 2.95 Å and 4 Ni at 3.19 Å [cuboctahedron]", "Sc2, Sc3 and Sc5": "4 In at 3.19 to 3.20 Å and 8 Sc at 3.19 to 3.21 Å [cuboctahedron]", "Sc4": "8 Sc (2 at 2.95, 4 at 3.19 and 2 at 3.21 Å), 2 Ni at 2.95 Å and 2 In at 3.22 Å [cuboctahedron]", "Ni": "12 Sc (8 at 2.95 and 4 at 3.19 Å) [cuboctahedron]", "In1 and In2": "12 Sc at 3.19 to 3.22 Å [cuboctahedron]"}, "lowest_mixture_of_other_formulas": [{"formula": "Sc3In", "space_group": "P6_3/mmc", "share_of_atoms": 0.7, "formation_energy_eV_per_atom": -0.382, "structure_is_from": "the Materials Project"}, {"formula": "Sc12Ni5In", "space_group": "Immm", "share_of_atoms": 0.225, "formation_energy_eV_per_atom": -0.371, "structure_is_from": "Alexandria"}, {"formula": "Sc", "share_of_atoms": 0.075}], "energy_above_that_mixture_meV_per_atom": 85}, "structure": {"cell": {"a": 4.518, "c": 17.436}, "sites": [["Sc", "1a", 0, 0, 0], ["Sc", "1b", 0, 0, 0.5], ["Sc", "2g", 0, 0, 0.2396], ["Sc", "4i", 0, 0.5, 0.1084], ["Sc", "4i", 0, 0.5, 0.3701], ["Ni", "1c", 0.5, 0.5, 0], ["In", "1d", 0.5, 0.5, 0.5], ["In", "2h", 0.5, 0.5, 0.2404]], "relaxed_in": "r²SCAN", "before_relaxation": {"source": "a calculated one from the Alexandria database", "space_group": "P4/mmm", "cell": {"a": 4.52, "c": 17.551}, "sites": [["Sc", "1a", 0, 0, 0], ["Sc", "1b", 0, 0, 0.5], ["Sc", "2g", 0, 0, 0.2398], ["Sc", "4i", 0, 0.5, 0.1086], ["Sc", "4i", 0, 0.5, 0.3704], ["Ni", "1c", 0.5, 0.5, 0], ["In", "1d", 0.5, 0.5, 0.5], ["In", "2h", 0.5, 0.5, 0.2411]]}}, "notes_on_the_results": {"notes": ["Another state ties with parallel spins, which are shown by convention.", "The magnetic order is undecided, since the lowest states are too close to rank with confidence."]}, "run_times": {"relaxation_and_ground_state": ["The learned potential PET-OMat, first guess at the structure, which DFT may not use (16 atoms): 7 s on 4 vCPUs (Intel Xeon).", "r²SCAN single point, 14 runs (16 atoms): from 21 s (98 k-points, light settings) to 3.7 min (98 k-points, spin-polarised, light settings) on 4 vCPUs (Intel Xeon), summing to 19 min.", "r²SCAN single point, 21 runs (spin-polarised): from 16 s (16 atoms, 256 k-points) to 5.8 min (32 atoms, 128 k-points) on 16 vCPUs, summing to 31 min.", "r²SCAN relaxation (16 atoms, 144 k-points, spin-polarised, 4 steps): 58 s on 16 vCPUs (Intel Xeon).", "r²SCAN single point (16 atoms, 98 k-points, spin-polarised, light settings): 2.5 min on 4 vCPUs (Intel Xeon).", "r²SCAN single point, 8 runs (spin-polarised, light settings): from 49 s (32 atoms, 64 k-points) to 32 min (32 atoms, 50 k-points) on 16 vCPUs (Intel Xeon), summing to 1.8 h.", "r²SCAN single point with band energies (16 atoms, 256 k-points, bands at 77 k-points, spin-polarised): 44 s on 16 vCPUs (Intel Xeon).", "Together these used 40 vCPU-hours."]}}